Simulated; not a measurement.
{"title": "Electromigration: the electrons' wind on dissolved Pd as it jumps into a vacancy of Al", "method": "Plane-wave PAW DFT, at 570 eV with a Fermi–Dirac smearing of 0.1 eV and no spin–orbit coupling, in a cell of 64 sites at the cold lattice. r²SCAN relaxed this named jump's ends, from shaken starts, and its path, by a nudged elastic band of five images, and searched its start and top for lower electronic states. Other routes through the crystal weren't searched here. On a spline through that band, and with no further relaxation, 11 images (half of them by symmetry) gave self-consistent Hamiltonians on 5×5×5 k-points, which the program projected on s, p and d orbitals on 2×2×2. The highest energy is that of a parabola through the top three. The wind is from our own script, and not from that program. It sets each Hamiltonian into the infinite crystal, solves for the scattered waves at the Fermi level (broadened by 0.06 eV) to all orders, fills them as a current would with one relaxation time for all, and sums their work on the atom and its yielding neighbours. Between images it interpolates the Hamiltonians by a cubic, and takes more points of that wherever the force peaks. PBEsol, RPBE and LAK take the same path, scaled to each one's own volume of the crystal, and start from the same spin state. This is a jump in the bulk, whereas atoms in a thin line mostly move along its boundaries and faces. LAK's energies aren't given.", "our tests": "From cells of 64 sites to ones of 108 or 125, r²SCAN's K changed by 1 to 11% for the own atoms of Al, Cu and Mo, by 9 µΩ·cm (over half of a value near zero) for Rh's, and by 40% for Ni in NiAl. From about 100 sites to twice as many, it changed by 7% for that jump and by 4% for one of Al in CuAl2. Twice as many images changed it by 2% or less for Mn in Cu and Nb in Al3Nb, by 3 and 12 µΩ·cm (17% and nearly all, of values near zero) for Ir in IrAl and Rh in RhSi, and by 6 to 48% for Co in Cu, Rh, Ir, W and Co2Si, whose electronic state seems to switch on the way. A band of 11 images changed it by at most 5% in five crooked jumps, and twice the broadening raised Mo's by 11%. On unrelaxed jumps in PBEsol, a rough second route through the program's own linear response gave the force at the top within about 15% in Cu and Al and 35% in Mo. The single relaxation time is untested, and matters most where electrons and holes nearly cancel.", "lab check": "This method missed its lab check. Against 14 firmly measured effective charges times resistivities, nearly all in noble or simple metals, the main method had the wrong sign in 1 (sodium, whose cold cell distorted), and erred by a factor of 1.7 on average, with a wrong sign counted as tenfold. Against 14 less certain ones it had the wrong sign in 4, and the factor was 3.3. In transition metals its sign was wrong in 3 of 4. Most measurements include the direct force, and laboratories differ severalfold. We found none for Ru, Mo, Rh, Ir, W or a compound.", "host": {"formula": "Al", "structure": "fcc", "space group": "Fm-3m (225)", "a, b and c in r²SCAN, Å": [3.995, 3.995, 3.995]}, "jump": {"sites": "from the Al site to another", "length, Å": 2.83, "in units of a, b and c": [0.0, 0.5, 0.5]}, "result": {"about": "K is the current's work over the whole jump, divided by the jump's length, the charge e and the current density. It's negative where the atom is pushed along the electrons' flow, towards the anode, and K over the metal's resistivity is the wind's part of this jump's effective charge Z*. The field's direct force isn't in it. An element's measured Z* combines all the jumps that carry it through the crystal, and a solute's also has the flow of vacancies around it.", "the wind's coefficient K, in µΩ·cm, for a current along the jump": {"r²SCAN": -236, "PBEsol": -245, "RPBE": -235, "LAK": -230}, "K with the Fermi level 0.05 eV lower and higher, in r²SCAN": [-238, -236], "direction": "As calculated, with the current along the jump, the wind pushes it along the electrons' flow in each method, and their range is 6% of their mean.", "the size of its mean force at 10 MA/cm², in r²SCAN, eV/µm": 0.24, "the highest energy over the start, with no current, eV": {"r²SCAN": 0.94, "PBEsol": 0.88, "RPBE": 0.76}, "rates": {"about": "The common logarithm of (kT/h) exp(−E/kT), per second, for this jump once the vacancy is there, with the highest energy as E. The prefactor is assumed, so it may be a power of ten or two off. In our tests, larger cells changed such barriers by up to 7%, or by up to about 2.5 powers of ten at 105 °C.", "105 °C": {"r²SCAN": 0.4, "PBEsol": 1.2, "RPBE": 2.8}, "400 °C": {"r²SCAN": 6.1, "PBEsol": 6.6, "RPBE": 7.5}}}, "along the path, in r²SCAN": {"the atom's progress along the jump at each image, Å": [-0.08, 0.2, 0.48, 0.76, 1.08, 1.41, 1.75, 2.06, 2.35, 2.63, 2.91], "energy at each image, eV": [0.0, 0.11, 0.35, 0.63, 0.85, 0.94, 0.85, 0.63, 0.35, 0.11, 0.0], "K in each stretch between images, µΩ·cm": [-246, -221, -206, -213, -225, -225, -214, -206, -221, -246], "its nearest atoms in r²SCAN, Å": {"at the start": ["1 Al at 2.75", "4 Al at 2.76", "1 Al at 2.77", "3 Al at 2.78", "1 Al at 2.80", "1 Al at 2.81"], "at the top": ["1 Al at 2.46", "1 Al at 2.47", "2 Al at 2.58", "2 Al at 2.76"]}, "the whole defect's resistivity, µΩ·cm per at.%": {"by our script, with Ziman's formula, along the jump": {"at the start": 3.92, "at the middle image": 4.36}, "at the start, as a mean over directions": {"by that formula": 4.24, "by the program's own solver, in r²SCAN": 3.96}}}, "series": ["The electrons' wind on dissolved Pd in conductors for wiring", "The electrons' wind on atoms that jump 2.83 Å into a vacancy of Al"], "structures, in r²SCAN": {"crystal": {"primitive vectors, Å": [[0.0, 1.9977, 1.9977], [1.9977, 0.0, 1.9977], [1.9977, 1.9977, 0.0]], "atoms, Å": ["Al 0 0 0"], "supercell, in primitive vectors": [[4, 0, 0], [0, 4, 0], [0, 0, 4]]}, "the jump's two sites, Å": [[0.0, 0.0, 0.0], [0.0, 1.9977, 1.9977]], "the atom and its nearest at the start, from its first site": ["Pd -0.003 -0.057 -0.062", "Al 0.002 -2.003 -2.002", "Al -1.979 -1.983 -0.002", "Al -1.983 -0.008 -1.984", "Al 1.978 -0.003 -1.983", "Al 1.979 -1.981 -0.007", "Al -1.893 1.965 0.044", "Al -1.892 0.04 1.971", "Al 1.895 1.97 0.038", "Al 1.895 0.042 1.967", "Al 0.001 1.974 -1.987", "Al -0.001 -1.988 1.973", "Al 0 -0.003 -4.014", "Al -0.001 -4.01 -0.002", "Al -3.988 0 0.004", "Al 3.991 0.004 0.002", "Al 0.002 3.994 0.021", "Al 0 0.022 3.997"], "the atom and its nearest at the top, from its first site": ["Pd 0 1.179 0.819", "Al -2.162 2.014 -0.018", "Al 2.16 2.023 -0.02", "Al 2.019 0.045 1.954", "Al -2.016 0.038 1.955", "Al 0.003 3.85 0.113", "Al 0.002 1.889 -1.852", "Al -0.003 -1.894 1.913", "Al -0.002 0.081 3.891", "Al 2.012 -0.026 -1.975", "Al -2.013 3.976 2.027", "Al 2.02 3.978 2.023", "Al -2.022 -0.031 -1.983", "Al -1.984 2.018 3.961", "Al 1.985 -1.965 -0.023", "Al -1.989 -1.966 -0.021", "Al 1.993 2.024 3.967", "Al 0 3.982 3.97", "Al 0 -1.975 -1.982"]}, "run_times": ["r²SCAN relaxation of the perfect crystal (1 atoms): 3 s on 8 vCPUs (AMD EPYC).", "r²SCAN relaxations and nudged elastic band in the DFT code (63 atoms): 372 s on 16 vCPUs (AMD EPYC).", "r²SCAN single points along a jump, with their models in local orbitals, in the DFT code (63 atoms): 767 s on 16 vCPUs (Intel Xeon 6975P-C).", "PBEsol stresses of the perfect crystal, for its volume, in the DFT code (1 atoms): 5 s on 8 vCPUs (AMD EPYC).", "PBEsol single points along a jump, with their models in local orbitals, in the DFT code (63 atoms): 437 s on 16 vCPUs (AMD EPYC).", "RPBE stresses of the perfect crystal, for its volume, in the DFT code (1 atoms): 6 s on 8 vCPUs (AMD EPYC).", "RPBE single points along a jump, with their models in local orbitals, in the DFT code (63 atoms): 565 s on 16 vCPUs (Intel Xeon).", "LAK stresses of the perfect crystal, for its volume, in the DFT code (1 atoms): 6 s on 8 vCPUs (AMD EPYC).", "LAK single points along a jump, with their models in local orbitals, in the DFT code (63 atoms): 446 s on 16 vCPUs (AMD EPYC).", "r²SCAN residual resistivity in the DFT code (63 atoms): 96 s on 16 vCPUs (Intel Xeon 6975P-C)."]}